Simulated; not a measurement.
{"formula": "NiRu4Al5", "space_group": "P4/mmm", "property": "relaxed structure and formation energy", "method": {"name": "r²SCAN", "program": "dft", "known_error": "On alloys and other crystals with few anions or none in our tests, it missed measured formation enthalpies by 0.05 eV per atom and volumes by 1.5% on average. Its competing phases and elements may have used any of our builds. Put on one zero, their energies agreed within 0.13 meV per atom in nine of ten, but about one magnetic run in fifty ended in another state."}, "notes": ["A learned potential took the relaxation's first steps, and DFT finished it. No distortion of lower symmetry was looked for, except any that an order of spins or orbitals brings, so the crystal may be unstable against one.", "The hull is built from a list of measured and predicted phases of these elements, in the same method. Most of those were relaxed by a learned potential and then loosely by DFT, which in a few left the potential's cell as it was.", "In our tests the cohesive energies of 22 transition metals missed by 0.4 eV per atom on average, and a compound carries its elements' errors in proportion.", "The states at the Fermi level are averaged over about 0.1 eV.", "A label such as Ru1 counts that element's sites, in the structure's order.", "The formation energy is relative to ferromagnetic fcc Ni, hcp Ru and fcc Al.", "Our list of phases has no other structure of this formula, so none was compared."], "structure": {"cell": {"a": 2.979, "c": 14.639}, "sites": [["Ni", "1a", 0, 0, 0], ["Ru", "2g", 0, 0, 0.1932], ["Ru", "2g", 0, 0, 0.3981], ["Al", "1d", 0.5, 0.5, 0.5], ["Al", "2h", 0.5, 0.5, 0.0973], ["Al", "2h", 0.5, 0.5, 0.2965]], "relaxed_in": "r²SCAN", "before_relaxation": {"source": "a calculated one from the Alexandria database", "space_group": "P4/mmm", "cell": {"a": 3.007, "c": 14.768}, "sites": [["Ni", "1a", 0, 0, 0], ["Ru", "2g", 0, 0, 0.1932], ["Ru", "2g", 0, 0, 0.3984], ["Al", "1d", 0.5, 0.5, 0.5], ["Al", "2h", 0.5, 0.5, 0.0977], ["Al", "2h", 0.5, 0.5, 0.2957]]}}, "values": {"formation_energy_eV_per_atom": -0.723, "energy_above_hull_meV_per_atom": 31, "cohesive_energy_eV_per_atom": 5.5, "band_gap_eV": 0.0, "states_at_fermi_level_per_eV_per_atom": 0.65, "unenhanced_sommerfeld_coefficient_mJ_per_K2_per_mol_of_atoms": 1.53, "density_g_per_cm3": 7.64, "volume_Å3_per_atom": 13.0, "magnetic_order": "none", "dimensions_of_bonding": 3, "is_polar": false, "nearest_neighbours_Å": {"Ru–Al": 2.53, "Ni–Al": 2.54}, "neighbours": {"Ni": "8 Al at 2.54 Å, 2 Ru at 2.83 Å and 4 Ni at 2.98 Å", "Ru1": "8 Al (4 at 2.53 and 4 at 2.59 Å), 1 Ni at 2.83 Å and 5 Ru (4 at 2.98 and 1 at 3.00 Å)", "Ru2": "8 Al at 2.58 Å and 6 Ru (5 at 2.98 and 1 at 3.00 Å)", "Al1": "8 Ru at 2.58 Å and 6 Al at 2.98 Å", "Al2": "4 Ru at 2.53 Å, 4 Ni at 2.54 Å and 6 Al (1 at 2.85, 1 at 2.92 and 4 at 2.98 Å)", "Al3": "8 Ru (4 at 2.58 and 4 at 2.59 Å) and 6 Al (1 at 2.92 and 5 at 2.98 Å)"}, "lowest_mixture_of_other_formulas": [{"formula": "NiRu2Al3", "space_group": "Cmmm", "share_of_atoms": 0.6, "formation_energy_eV_per_atom": -0.782, "structure_is_from": "Alexandria"}, {"formula": "RuAl", "space_group": "Pm-3m", "share_of_atoms": 0.4, "formation_energy_eV_per_atom": -0.712, "structure_is_from": "the Materials Project"}], "energy_above_that_mixture_meV_per_atom": 31}, "notes_on_the_results": {"notes": ["No lower state came from starting with parallel or opposed spins."]}, "run_times": {"relaxation_and_ground_state": ["The learned potential PET-OMat, first guess at the structure, which DFT may not use (10 atoms): 9 s on 4 vCPUs (AMD EPYC).", "r²SCAN single point, 7 runs (10 atoms): from 8 s (288 k-points, light settings) to 20 s (288 k-points, spin-polarised, light settings) on 4 vCPUs (AMD EPYC), summing to 94 s.", "r²SCAN single point, 4 runs (20 atoms, 144 k-points, spin-polarised, light settings): 8 to 12 s each on 16 vCPUs (AMD EPYC), summing to 40 s.", "r²SCAN relaxation (10 atoms, 324 k-points, 5 steps): 8 s on 16 vCPUs (AMD EPYC).", "r²SCAN single point with band energies (10 atoms, 507 k-points, bands at 175 k-points): 9 s on 16 vCPUs (AMD EPYC).", "Together these used 22 vCPU-minutes."]}}